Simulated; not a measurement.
{"formula": "Li2TaO3", "space_group": "Immm", "property": "plasma frequency and Fermi velocity", "method": {"name": "r²SCAN", "program": "The DFT code and BoltzTraP2 26.3.1", "known_error": "In our tests on 28 metals, its plasma frequencies missed the measured ones by 13% in the median and were mostly too high, most of all in the magnets Fe and FeSn, at 1.7 and 2.6 times the measured."}, "notes": ["BoltzTraP2 interpolated the bands from 1513 irreducible k-points. The sums over the Fermi surface are at 300 K, without spin–orbit coupling. The plasma frequency is Drude's, unscreened. All electrons are taken to have one mean free path λ, which isn't calculated. Correlations that make electrons heavier are left out."], "structure": {"cell": {"a": 2.863, "b": 3.998, "c": 9.543}, "sites": [["Li", "4i", 0, 0, 0.3101], ["Ta", "2a", 0, 0, 0], ["O", "2d", 0.5, 0, 0.5], ["O", "4j", 0.5, 0, 0.1607]], "relaxed_in": "r²SCAN", "starting_structure": "a calculated one from the Alexandria database"}, "values": {"plasma_frequency_eV": 4.05, "rms_fermi_velocity_1e5_m_per_s": 5.54, "resistivity_times_mean_free_path_1e-16_ohm_m2": 17.9, "lowest_plasma_frequency_eV": 0.85, "highest_plasma_frequency_eV": 5.99, "resistivity_times_mean_free_path_along_best_axis_1e-16_ohm_m2": 9.41, "resistivity_times_mean_free_path_along_worst_axis_1e-16_ohm_m2": 236}, "ground_state": {"method": "r²SCAN", "program": "dft", "energy_above_hull_meV_per_atom": 100, "magnetic_order": "none"}, "notes_on_the_results": {"notes": ["The plasma frequency is 5.99 eV along a, 3.57 along b and 0.85 along c, with a root mean square of 4.05.", "The resistivity times λ is 9.41 × 10⁻¹⁶ Ω m² along a, 17.5 along b and 236 along c, with a harmonic mean of 17.9."]}, "run_times": {"this_property": ["r²SCAN single point with band energies, 3 runs (6 atoms, 800 k-points): from 8 s (bands at 221 k-points) to 11 s (bands at 320 k-points) on 4 vCPUs (AMD EPYC), summing to 28 s.", "r²SCAN single point with band energies, 2 runs (6 atoms, 800 k-points): 6 s (bands at 598 k-points) and 7 s (bands at 1,513 k-points) on 16 vCPUs (AMD EPYC).", "BoltzTraP2, band interpolation and Boltzmann transport, 3 runs (6 atoms, 2 bands): from 4 s (221 irreducible k-points) to 11 s (1,513 irreducible k-points) on 4 vCPUs, summing to 20 s.", "Together these used 6.7 vCPU-minutes."]}}